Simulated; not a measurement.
{"formula": "B2AsP", "space_group": "P-4m2", "property": "lattice thermal conductivity", "of": {"temperature_K": 300}, "method": {"name": "the phonons' Boltzmann equation with three-phonon, four-phonon and isotope scattering, and wave-like tunnelling between branches, on forces from r²SCAN", "program": "The DFT code, phono3py 4.13 and FourPhonon 1.3, with our own scripts for the force constants", "known_error": "In our test of r²SCAN near 300 K on 44 crystals that are bonded in three dimensions, it lay typically 13% above single crystals' measured values and 50% above polycrystals', and one in ten was off by a factor of 2."}, "notes": ["As and P are ordered here on sites with like surroundings, over which a real sample may mix them at random. The conductivity is the ordered model's. Scattering by disorder is left out, so the disordered alloy's may be several times lower, above all where it mixes unlike masses.", "The conductivity is a mean over directions, for the perfect lattice as it is at 0 K, whether or not that survives to this temperature.", "The force constants were fitted to the forces in 128 randomly displaced supercells, with Born charges found by perturbation theory with r²SCAN.", "The strongest bonds set the cubic forces' share, which says little of a loosely held atom.", "The carriers' medians are weighted by the heat that each mode carries, and that of the free path needn't be the product of the other two. These medians follow whichever modes still carry the heat, so more scattering can raise them.", "Branches are counted from the lowest at each wavevector.", "The phonons' mesh has 3,757 wavevectors, and a listed mode's share of the heat is that of all its equivalent wavevectors together. The modes nearest Γ also stand for the longer waves that the mesh misses, so their shares, and those of the lowest frequencies, depend on the mesh.", "The grains' walls are taken to scatter every phonon. The values by axis within one grain include tunnelling.", "Wavevectors q are in the reciprocal axes of the conventional cell.", "The remaining notes are on the crystal's structure and ground state.", "The gap in r²SCAN is typically 20 to 30% too narrow, by our tests."], "values": {"conductivity_W_per_m_K": 400, "conductivity_by_axis_W_per_m_K": {"a": 440, "b": 440, "c": 330}, "isotopically_pure_conductivity_W_per_m_K": 430, "conductivity_in_100_nm_grains_W_per_m_K": 70, "conductivity_by_axis_within_one_100_nm_grain_W_per_m_K": {"a": 81, "b": 81, "c": 47}, "frequency_below_which_heat_is_carried_in_100_nm_grains_cm-1": {"50%": 201, "90%": 337}, "percent_of_heat_by_the_lowest_three_branches_in_100_nm_grains": 71, "lattice_thermal_diffusivity_mm2_per_s": 190, "isochoric_heat_capacity_MJ_per_m3_K": 2.08, "heat_carriers": {"median_free_path_nm": 730, "median_speed_km_per_s": 4.6, "median_lifetime_ps": 150, "percent_of_heat_capacity_that_carries_half_the_heat": 3.7}, "frequency_below_which_heat_is_carried_cm-1": {"50%": 149, "90%": 240}, "percent_of_heat_by_frequency_cm-1": {"0 to 50": 8, "50 to 100": 12, "100 to 150": 31, "150 to 200": 27, "200 to 250": 13, "250 to 300": 4, "over 300": 4}, "percent_of_heat_by_branch": {"1": 35, "2": 32, "3": 24, "4": 7, "5": 2, "6": 1, "7 to 12": 0}, "modes_that_carry_the_most_heat": [{"branch": 1, "at": "q = (1/17, 0, 0)", "equivalent_wavevectors": 4, "frequency_cm-1": 32, "speed_km_per_s": 5.3, "lifetime_ps": 3200, "percent_of_heat": 3.7}, {"branch": 3, "at": "q = (0, 0, 1/13)", "equivalent_wavevectors": 2, "frequency_cm-1": 48, "speed_km_per_s": 8.6, "lifetime_ps": 1500, "percent_of_heat": 2.1}, {"branch": 3, "at": "q = (1/17, 1/17, 0)", "equivalent_wavevectors": 4, "frequency_cm-1": 73, "speed_km_per_s": 8.5, "lifetime_ps": 670, "percent_of_heat": 1.7}, {"branch": 3, "at": "q = (2/17, 1/17, 1/13)", "equivalent_wavevectors": 16, "frequency_cm-1": 129, "speed_km_per_s": 8.1, "lifetime_ps": 190, "percent_of_heat": 1.3}, {"branch": 3, "at": "q = (2/17, 1/17, 0)", "equivalent_wavevectors": 8, "frequency_cm-1": 116, "speed_km_per_s": 8.0, "lifetime_ps": 320, "percent_of_heat": 1.1}, {"branch": 1, "at": "q = (1/17, 0, 1/13)", "equivalent_wavevectors": 8, "frequency_cm-1": 45, "speed_km_per_s": 5.4, "lifetime_ps": 540, "percent_of_heat": 1.1}, {"branch": 1, "at": "q = (2/17, 1/17, 3/13)", "equivalent_wavevectors": 16, "frequency_cm-1": 108, "speed_km_per_s": 4.5, "lifetime_ps": 530, "percent_of_heat": 1.0}, {"branch": 1, "at": "q = (1/17, 1/17, 1/13)", "equivalent_wavevectors": 8, "frequency_cm-1": 54, "speed_km_per_s": 5.5, "lifetime_ps": 540, "percent_of_heat": 1.0}], "heat_capacity_weighted_anharmonic_linewidth_percent_of_frequency": 0.11, "cubic_forces_at_classical_thermal_displacements_percent_of_harmonic": 10, "four_phonon_percent_of_heat_carrying_phonons_scattering": 4, "tunnelling_percent_of_conductivity": 0}, "structure": {"cell": {"a": 3.293, "c": 4.661}, "sites": [["B", "2g", 0, 0.5, 0.2624], ["As", "1a", 0, 0, 0], ["P", "1c", 0.5, 0.5, 0.5]], "relaxed_in": "r²SCAN", "starting_structure": "a calculated one from the Alexandria database"}, "ground_state": {"method": "r²SCAN", "program": "dft", "energy_above_hull_meV_per_atom": 29, "magnetic_order": "none"}, "notes_on_the_results": {"notes": ["The conductivity would be 5% higher without four-phonon scattering, and 3% lower in the relaxation-time approximation.", "Our own correction for the longest sound waves, which phono3py's mesh samples poorly, gives 6% of the conductivity.", "By the fitted force constants, the lowest optical mode at Γ is 260 cm⁻¹, moving the atoms mostly perpendicular to c, with 52% of its kinetic energy on P, 32% on As and 16% on B; and the lowest mode of the waves that double the cell, at R, is 149 cm⁻¹, moving the atoms mostly perpendicular to c, with 91% of its kinetic energy on As. A mode can be low because its atoms are heavy, so these shares needn't show which atom is held most loosely.", "A separate calculation of its harmonic spectrum, by frozen waves, found no imaginary mode at its own wavevectors."]}, "run_times": {"this_property": ["Drawing of randomly displaced supercells: 1 s on 4 vCPUs (Intel Xeon).", "r²SCAN single point, 128 runs: from 5 s (16 atoms, 3×3×3 k-mesh) to 15 s (32 atoms, 18 k-points) on 4 vCPUs (AMD EPYC), summing to 22 min.", "r²SCAN single point, 4 runs (32 atoms, 48 k-points): 10 to 13 s each on 16 vCPUs (AMD EPYC), summing to 45 s.", "r²SCAN DFPT permittivity and Born charges with their ground state (4 atoms, 490 k-points, 1,690-point k-mesh for the density and further k-points of its own for the field's response): 29 s on 4 vCPUs (AMD EPYC).", "phono3py and FourPhonon, phonon Boltzmann transport with three-phonon scattering and randomly sampled four-phonon processes, after a fit of force constants to given forces (4 atoms, 3,757 three-phonon q-points): 2.3 min on 16 vCPUs (Intel Xeon).", "Together these used 2.3 vCPU-hours."]}}